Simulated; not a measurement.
{"property": "capture of carriers at a defect's level", "host": "Hf₀.₅Zr₀.₅O₂ in hafnia's polar orthorhombic form, with Hf and Zr in alternate (001) planes", "formula": "HfZrO4", "space_group": "Pc", "defect": "Mg on a site of Hf next to Ta on a site of Hf", "symbol": "Mg_Hf–Ta_Hf", "level": "(+1/0)", "method": "Every value is calculated by DFT, and not measured, in our plane-wave PAW DFT code. Each is under its method's name: the screened hybrid HSE06; DD-r²SCAN, which is r²SCAN with a share of 1/ε∞ = 0.205 of unscreened exact exchange; the middle-range hybrid HISS; or plain r²SCAN, whose gap is too narrow. The cell has 144 sites, on r²SCAN's lattice, with one mean-value k-point and smooth cutoffs centred on 510 eV (HSE06 and HISS) and 540 eV (DD-r²SCAN and r²SCAN). Each charge's start came from a search of many sites, shapes and spins in r²SCAN and HSE06, on an earlier build, or from further HSE06 relaxations that bettered it. HSE06 relaxed those starts. To find two states that a downhill path joins, one charge's structure is then given the other charge and relaxed. Each method relaxed both states at those spins, and followed each along the line through the minima, with closed shells kept unpolarised. Lower electronic states were searched for at both minima's structures, and not at the other points. The points take a looser SCF tolerance than the default, which moved a test's energy by under 0.2 meV. Where the carrier leaves its orbital on the defect, the difference of the two curves is extended as a straight line. Levels have Kumagai and Oba's correction (Phys. Rev. B 89, 195205), and count from that method's own band edges. The ions beyond the cell are added, as a second vibration that a point charge displaces, to the relaxation energies, Huang–Rhys factors, light, barriers and cross-sections. Cross-sections follow Alkauskas, Yan and Van de Walle (Phys. Rev. B 90, 075202), on each method's anharmonic curves. All take HSE06's electron–phonon coupling with the bands within 26 meV of the edge, uncorrected for the cell's charge, and a point charge's Sommerfeld factor at HSE06's harmonic mean mass. That analysis is by our own code. There is no spin–orbit coupling, dispersion term, vibrational entropy or narrowing of the gap by vibrations.", "lab_check": {"result": "This kind missed most of the marks that were set before it was compared with measurements. Only its levels passed. The figures are HSE06's, mostly for Si, Ge and GaN, and no gate oxide or silicon nitride was checked.", "levels": "Passed in HSE06 and DD-r²SCAN, and missed in the other two. 55 of 57 were found, and missed by 0.13 eV on average (10% of the gap), and by up to 0.67. DD-r²SCAN's missed by 0.13, HISS's by 0.18 and r²SCAN's by 0.28. Differences within a host missed by 0.14 eV, which is 90% of their mean size, though those over 0.2 eV had the right sign in 93% of pairs. The only three in oxides (Ga₂O₃ and ZnO) were all about 0.4 eV too shallow (34 to 71% of their depth). HSE06's gaps of GaN and AlN are 8% too narrow, and the other hybrids' 5 to 16% too wide. Oxides' gaps may be further off.", "relaxation_energies": "Missed. 20 were too large by 0.17 eV on average (53% of the measured mean), as an offset and not a factor, and the other hybrids' were larger still. In GaN about 0.07 eV of that comes from how the measured ones are defined. Changes within a host were good to 28%, and those over 0.1 eV had the right sign in 96% of pairs. Ten phonon energies were 37% too low, largely as they leave out the ions beyond the cell.", "light": "Missed. All 16 energies were too low, by 0.45 eV on average (17%; DD-r²SCAN's missed by 12% and HISS's by 11%) and by up to 1.3 in ZnO, though changes over 0.2 eV within a host all had the right sign. Ten widths in GaN were within 11% on average, but their order was unreliable.", "cross_sections": "Missed badly. 30 of 44 got a value. The 16 that release under three times their relaxation energy were off by a median factor of 10, and by up to 10⁵. The other 14 were off by a median factor of about 6,000, and by up to 10¹⁰ or more, nearly all too low, as were all 7 at attractive centres.", "barriers": "Missed. The cross-sections' own had a value for only 11, which missed by 0.02 eV on average, or as much as their size. Of the 16 classical barriers on the curves, 8 were under 0.1 eV, and the rest were 0.12 to 2.3 eV. So a high barrier or a small cross-section here doesn't show that the real capture is slow."}, "known_error": "A random sample, of 69 levels of 25 defects, was repeated in HSE06 in a cell about twice as large, at one k-point. In gaps over 2 eV the levels moved by 0.3% of the gap on average, the relaxation energies by 1.5% of their mean and the barriers by 5% of theirs. In narrower gaps those were 1.3%, 7% and 27%, the last mostly in a few cases. Cross-sections typically moved under twofold, but at worst by over 10⁵ (in Ge). By the later, fuller set of those repeats, about one in nine distances between the minima, and one in seven Huang–Rhys factors, moved by 10% or more. Searching 26 crossings in all coordinates changed their barriers by about 20% of their mean, and lowered 5 by over 0.1 eV. In a small cell, VASP's HSE06 repeated 172 sums of the two relaxation energies to 0.3% of their mean in the wider gaps, and to 0.5% in the narrower. In one more it ended in another electronic state, and was 55% higher. A barrier that rests on an extended curve is rough. Searching 61 defects again, with three times the random moves, found a lower state at 7 of their 183 stable charges (4%).", "definitions": "Q is the mass-weighted distance along the straight line from the higher charge's minimum (x = 0) to the lower's (x = 1). A charge's relaxation energy is its energy at the other's structure above its own minimum. Its phonon energy is from the cell's curvature along Q about that minimum, and its Huang–Rhys factor counts the phonons in its relaxation. A barrier on the curves is the least classical energy at which the two states meet, with the carrier at its band's edge. Tunnelling or a crossing off the line can make a real activation energy far lower, and a repulsive centre's field adds to it. Marcus's is (released − λ)²/4λ, for the mean relaxation energy λ, where the two are within twofold. A capture is inverted if it releases more than the final charge's relaxation energy. Light's energies are vertical ones, between the level and that band's edge. They're given where they lie in the gap and both charges keep the carrier on the defect, and don't show that it glows. A width is at half height, for a Gaussian. It takes one vibration along the line for all those in the cell, and so is narrower than they would give wherever soft and stiff ones both take part. A cross-section is for direct capture by many phonons alone, into one final structure, and is the coefficient over √(3kT/m), with the density-of-states mass. It leaves out capture through excited or hydrogen-like states, other vibrations, Auger capture and light, so a real one can be far larger. The carrier is taken to be in its band, though many oxides trap holes by themselves. A host's atom between the sites, with an empty site beside it, has sometimes just swung aside by about 1 Å, with its bonds whole. A small v is a vacancy.", "notes_with_values_in_HSE06_unless_they_name_another_method": ["In this host HSE06 traps a hole with no defect, about 0.35 eV from its band's edge. So a defect binds one only by as much as its level is deeper than that.", "Some of these results are doubtful; see the notes after them."], "band_gap_eV": {"HSE06": 5.62, "DD-r²SCAN": 6.33, "HISS": 6.49, "r²SCAN": 4.47}, "level_above_valence_band_eV": {"HSE06": 4.77, "DD-r²SCAN": 5.11, "HISS": 5.29, "r²SCAN": 0.57}, "distance_between_the_minima_u½Å": {"HSE06": 1.5, "DD-r²SCAN": 1.52, "HISS": 1.52, "r²SCAN": 5.28}, "longest_move_of_an_atom_Å": {"HSE06": 0.11, "DD-r²SCAN": 0.11, "HISS": 0.12, "r²SCAN": 0.9}, "part_of_each_relaxation_energy_from_ions_beyond_the_cell_eV": 0.29, "states": [{"charge": 1, "net_spin_μB": 0, "structure_in_HSE06": "One Mg lies 0.32 Å from a 7-fold site of Hf, with 7 O at 1.98 to 2.52 Å. One Ta lies on a 7-fold site of Hf, with 7 O at 1.94 to 2.25 Å. Those two atoms are 3.42 Å apart. Of the host's other atoms, these have drawn together: O–O from 2.72 to 1.46 Å. Of the host's other atoms, these have drawn apart: O–Hf from 2.14 to 3.23 Å.", "relaxation_energy_eV": {"HSE06": 0.91, "DD-r²SCAN": 0.96, "HISS": 1.02, "r²SCAN": 1.42}, "phonon_energy_meV": {"HSE06": 49, "DD-r²SCAN": 50, "HISS": 53, "r²SCAN": 70}, "Huang_Rhys_factor": {"HSE06": 16.0, "DD-r²SCAN": 17.0, "HISS": 17.0, "r²SCAN": 20.0}}, {"charge": 0, "net_spin_μB": 1, "structure_in_HSE06": "One Mg lies 0.31 Å from a 7-fold site of Hf, with 7 O at 1.98 to 2.41 Å. One Ta lies on a 7-fold site of Hf, with 7 O at 2.03 to 2.30 Å. Those two atoms are 3.35 Å apart. Of the host's other atoms, these have drawn together: O–O from 2.72 to 1.46 Å. Of the host's other atoms, these have drawn apart: O–Hf from 2.14 to 3.25 Å.", "relaxation_energy_eV": {"HSE06": 0.81, "DD-r²SCAN": 0.88, "HISS": 0.98, "r²SCAN": 3.82}, "phonon_energy_meV": {"HSE06": 46, "DD-r²SCAN": 48, "HISS": 50, "r²SCAN": 31}, "Huang_Rhys_factor": {"HSE06": 15.0, "DD-r²SCAN": 16.0, "HISS": 17.0, "r²SCAN": 120.0}}], "electron_capture": {"reaction": "Mg_Hf–Ta_Hf(+1) + e⁻ → Mg_Hf–Ta_Hf(0)", "centre": "attractive", "energy_released_eV": {"HSE06": 0.85, "DD-r²SCAN": 1.23, "HISS": 1.2, "r²SCAN": 3.9}, "barrier_rests_on_an_extended_curve_in": "HSE06, DD-r²SCAN, HISS and r²SCAN", "barrier_on_the_curves_eV": {"HSE06": 0.0, "DD-r²SCAN": 0.05, "HISS": 0.01, "r²SCAN": 0.0}, "Marcus's_barrier_eV": {"HSE06": 0.0, "DD-r²SCAN": 0.03, "HISS": 0.01}, "emitted_light_eV": {"DD-r²SCAN": 0.34, "HISS": 0.23, "r²SCAN": 0.08}, "absorbed_light_that_frees_the_carrier_eV": {"HSE06": 1.76, "DD-r²SCAN": 2.18, "HISS": 2.22}, "doubts_on_the_cross_section": "A value over 2.4e-14 cm² passes what s-wave scattering allows at 300 K, so it only shows that the capture is very fast.", "direct_multiphonon_cross_section_at_300_K_cm²": {"HSE06": 1.4e-13, "DD-r²SCAN": 6e-14, "HISS": 1e-13}, "its_range_among_the_hybrids_in_decades": 0.4, "in_HSE06": {"coupling_eV_per_u½Å": 0.047, "coupling_taken_at": "Mg_Hf–Ta_Hf(0)", "Sommerfeld_factor_at_300_K": 9.2, "coefficient_at_300_K_cm³_per_s": 1.2e-06, "cross_section_cm²": {"150 K": 3e-13, "450 K": 8.4e-14}, "its_activation_energy_near_300_K_eV": -0.03}}, "hole_capture": {"reaction": "Mg_Hf–Ta_Hf(0) + h⁺ → Mg_Hf–Ta_Hf(+1)", "centre": "neutral", "energy_released_eV": {"HSE06": 4.77, "DD-r²SCAN": 5.11, "HISS": 5.29, "r²SCAN": 0.57}, "barrier_on_the_curves_eV": {"HSE06": "over 2.5", "DD-r²SCAN": "over 2.5", "HISS": "over 2.5"}, "Marcus's_barrier_eV": {"HSE06": "over 2.5", "DD-r²SCAN": "over 2.5", "HISS": "over 2.5"}, "emitted_light_eV": {"HSE06": 3.86, "DD-r²SCAN": 4.15, "HISS": 4.28}, "its_width_at_0_K_eV": {"HSE06": 0.55, "DD-r²SCAN": 0.56, "HISS": 0.58}, "absorbed_light_that_frees_the_carrier_eV": {"HSE06": 5.58, "DD-r²SCAN": 5.99, "HISS": 6.27, "r²SCAN": 4.39}, "doubts_on_the_cross_section": "In HSE06 the capture releases over three times its relaxation energy, where one vibration gives far too little, and other routes usually take over.", "direct_multiphonon_cross_section_at_300_K_cm²": {"HSE06": "under 1e-24", "DD-r²SCAN": "under 1e-24", "HISS": "under 1e-24"}, "in_HSE06": {"coupling_eV_per_u½Å": 0.015, "coupling_taken_at": "Mg_Hf–Ta_Hf(0)", "Sommerfeld_factor_at_300_K": 1.0}}, "agreement_between_methods": {"the_level_lies": {"in the gap's upper half": "HSE06, DD-r²SCAN and HISS", "in the gap's lower half": "r²SCAN"}, "the_lower_barrier_on_the_curves_is": {"the electron's": "HSE06, DD-r²SCAN, HISS and r²SCAN"}, "the_electron's_capture_is": {"inverted": "HSE06, DD-r²SCAN, HISS and r²SCAN"}, "the_hole's_capture_is": {"inverted": "HSE06, DD-r²SCAN and HISS", "not inverted": "r²SCAN"}, "range_of_λ_among_the_hybrids_as_percent_of_its_mean": 15}, "atoms_in_HSE06": {"orbital_that_takes_the_carrier": "By Löwdin's projections at x = 0.5 and one k-point, which can make like atoms differ, it has 67% on Ta1 (mostly d), and 3% on the half of the atoms that is furthest from the defect.", "bonds_and_near_distances_that_change_most_Å_from_+1_to_0": ["Zr1–O1 2.249 → 2.126", "O1–Ta1 1.936 → 2.051", "O6–Zr2 2.346 → 2.235", "O2–Mg1 2.516 → 2.415", "O6–Ta1 2.043 → 2.124", "Hf1–O1 2.220 → 2.145"], "columns": "atom | place at x = 0, in Å from the defect's middle | move to x = 1, in Å | moments at x = 0 and 1, in μB | Bader charges likewise", "nearest_atoms": ["Mg1 | 1.34 1.06 0.12 | -0.05 -0.03 -0.03 | 0.00 0.00 | 1.77 1.77", "Ta1 | -1.34 -1.06 -0.12 | 0.01 0.00 0.03 | 0.00 0.70 | 3.12 2.70", "O1 | -2.21 -2.64 -0.80 | -0.05 -0.06 -0.07 | 0.00 0.03 | -1.33 -1.37", "O2 | -0.44 0.13 -1.40 | 0.06 0.02 -0.01 | 0.00 0.02 | -1.32 -1.36", "O3 | 1.31 2.71 -0.96 | 0.01 0.00 0.00 | 0.00 0.00 | -0.76 -0.76", "O4 | -0.14 0.21 1.13 | -0.02 0.05 0.07 | 0.00 0.03 | -1.40 -1.41", "O5 | 2.56 -0.14 1.22 | -0.02 0.00 -0.01 | 0.00 0.00 | -1.42 -1.42", "O6 | -2.67 -0.13 1.11 | -0.08 0.00 0.06 | 0.00 0.03 | -1.36 -1.37", "O7 | -0.85 -2.08 1.61 | 0.01 0.01 0.04 | 0.00 0.01 | -1.34 -1.35", "O8 | 0.36 -2.07 -0.77 | 0.01 -0.04 -0.07 | 0.00 0.02 | -1.35 -1.36", "O9 | 1.83 2.25 1.84 | 0.00 0.00 -0.01 | 0.00 0.00 | -1.37 -1.37", "O10 | 2.36 -0.08 -1.39 | 0.02 -0.01 -0.01 | 0.00 0.00 | -1.42 -1.42", "O11 | -2.94 -0.09 -1.34 | -0.01 0.03 -0.01 | 0.00 0.01 | -1.37 -1.37", "O12 | 2.75 2.50 -0.95 | 0.01 0.00 -0.01 | 0.00 0.00 | -0.80 -0.80", "Zr1 | -1.67 -3.77 -2.67 | -0.01 0.03 0.03 | 0.00 0.02 | 2.74 2.73", "Hf1 | -4.00 -3.76 -0.11 | 0.03 0.01 -0.02 | 0.00 0.01 | 2.78 2.77", "Zr2 | -4.33 -1.11 2.45 | 0.00 0.02 -0.01 | 0.00 0.01 | 2.75 2.74"]}, "curves_in_HSE06": {"columns": "x | Q in u½Å | the cell's energy in eV above its own minimum, of Mg_Hf–Ta_Hf(+1) | of Mg_Hf–Ta_Hf(0). Brackets mark a point that the curve leaves out, as one charge's electrons are changing their state there or before it, and a dash one that wasn't obtained.", "points": ["-1.92 | -2.88 | 2.615 | –", "-1.43 | -2.15 | 1.412 | –", "-0.95 | -1.43 | 0.609 | –", "-0.47 | -0.70 | 0.145 | (0.734)", "0.00 | 0.00 | 0.000 | (0.521)", "0.25 | 0.38 | 0.040 | 0.312", "0.50 | 0.75 | 0.158 | 0.142", "0.75 | 1.13 | 0.354 | 0.036", "1.00 | 1.50 | 0.624 | 0.000", "1.49 | 2.25 | 1.377 | 0.145", "2.00 | 3.01 | 2.456 | 0.605", "2.52 | 3.79 | 3.864 | 1.406", "3.05 | 4.59 | 5.671 | 2.609"]}, "host_crystal": {"primitive_cell_Å": ["0.0000 5.0511 0.0000", "-0.0077 0.0000 5.0781", "5.2654 0.0000 -0.0080"], "supercell_matrix": [[-2, 1, -1], [1, -2, -1], [-1, -2, 1]], "nearest_image_Å": 12.5, "means_over_directions_in_r²SCAN": {"optical_permittivity": 4.88, "static_permittivity": 23.6, "mean_longitudinal_optical_phonon_meV": 83}, "masses_of_one_band_and_valley_in_HSE06": {"electron": {"density_of_states": 1.8, "harmonic_mean": 1.8}, "hole": {"density_of_states": 2.5, "harmonic_mean": 1.7}}}, "notes_on_the_results": {"notes_with_values_in_HSE06_unless_they_name_another_method": ["At the other charge's structure Mg_Hf–Ta_Hf(+1) has a lower electronic state than the one whose values are given: by 0.40 eV in r²SCAN (net spin 2 μB).", "This Mg_Hf–Ta_Hf(0) lies 3.16 eV above the lowest that was found at that charge, and so is metastable. The level between the two charges' lowest states is at 1.61 eV from the valence band's edge.", "Mg_Hf–Ta_Hf(0) is never the lowest charge (a negative U), by at least 0.33 eV: +1 and -1 are equal at 1.28 eV from the valence band's edge.", "In HSE06 and r²SCAN the carrier changes its orbital on the defect between the minima. The curves keep to one orbital, so barriers beyond that change are less sure.", "In r²SCAN an atom ended over 0.25 Å from its start, so the values are for another structure than HSE06's.", "In r²SCAN the relaxation energy of Mg_Hf–Ta_Hf(+1) is from a calculated point that the curves leave out, where the carrier has partly spread. The extended curve passes above it, at 1.97 eV, since the spreading lowers that point and the extension can overshoot.", "In r²SCAN an atom moves by over 0.6 Å, so one straight vibration describes the change only roughly."]}, "run_times": ["HSE06 relaxation and search for lower electronic states in our DFT code, 4 runs (144 atoms): 29 to 61 s each on one H100.", "HSE06 in our DFT code: both charges' relaxations, the points of both curves, and the searches for lower electronic states (144 atoms): 240 s on one H100.", "HSE06 relaxation of the perfect supercell, and band edges in the primitive cell, in our DFT code (144 atoms): 24 s on one H200.", "HSE06 electron–phonon couplings with the band edges in our DFT code (144 atoms): 166 s on one H100.", "DD-r²SCAN in our DFT code: both charges' relaxations, the points of both curves, and the searches for lower electronic states (144 atoms): 293 s on one H100.", "DD-r²SCAN relaxation of the perfect supercell, and band edges in the primitive cell, in our DFT code (144 atoms): 24 s on one H200.", "HISS in our DFT code: both charges' relaxations, the points of both curves, and the searches for lower electronic states (144 atoms): 320 s on one H100.", "HISS relaxation of the perfect supercell, and band edges in the primitive cell, in our DFT code (144 atoms): 34 s on one H200.", "r²SCAN in our DFT code: both charges' relaxations, the points of both curves, and the searches for lower electronic states (144 atoms): 1,861 s on 32 vCPUs (AMD EPYC 9755).", "r²SCAN relaxation of the perfect supercell, and band edges in the primitive cell, in our DFT code (144 atoms): 17 s on 32 vCPUs (AMD EPYC)."]}